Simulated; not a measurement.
{"formula": "Ti8Al4CN3", "space_group": "P-3m1", "property": "Bader charges", "method": {"name": "r²SCAN, with Bader's analysis of the density", "program": "our DFT code", "known_error": "In our tests on over 100 crystals, our DFT code's and VASP's mean charges of an element differed by 0.01 e in the median, and by about 0.3 e at most, in perchlorates, where our DFT code's match a calculation with all the electrons."}, "notes": ["Sites are numbered by element in the order of the structure's list, and are given only where an element's atoms differ by 0.05 e or more.", "A Bader charge is not an oxidation state: in a salt it's usually smaller, and in an alloy it also counts how the atoms share the space.", "Our own script averages the atoms' charges, and gives any maximum of the density on a bond between two like atoms of a non-metal or metalloid to those atoms.", "Electrons between the atoms, as in an electride, count as an atom's unless the density has a maximum there."], "values": {"mean_charges_e": {"Ti": 1.39, "Al": -0.85, "C": -2.03, "N": -1.89}, "charges_of_unlike_sites_e": {"Ti1": 1.43, "Ti2": 1.37, "Ti3": 1.37, "Ti4": 1.37}, "mean_basin_volumes_Å3": {"Ti": 10.1, "Al": 21.2, "C": 12.4, "N": 11.3}}, "structure": {"cell": {"a": 2.997, "c": 27.257}, "sites": [["Ti", "2d", "1/3", "2/3", 0.0428], ["Ti", "2d", "1/3", "2/3", 0.2089], ["Ti", "2d", "1/3", "2/3", 0.5425], ["Ti", "2d", "1/3", "2/3", 0.7062], ["Al", "2d", "1/3", "2/3", 0.3758], ["Al", "2d", "1/3", "2/3", 0.8734], ["C", "1a", 0, 0, 0], ["N", "1b", 0, 0, 0.5], ["N", "2c", 0, 0, 0.2512]], "relaxed_in": "r²SCAN", "starting_structure": "a calculated one from the Materials Project"}, "ground_state": {"method": "r²SCAN", "program": "our DFT code", "energy_above_hull_meV_per_atom": 3, "magnetic_order": "none"}, "run_times": {"this_property": ["Our DFT code, r²SCAN single point with Bader charges (16 atoms, 576 k-points): 15 s on 16 vCPUs (AMD EPYC)."]}}